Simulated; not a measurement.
{"formula": "Rb3EuV2O8", "space_group": "P-3m1", "property": "effective masses", "method": {"name": "r²SCAN without spin–orbit coupling or phonons, as the bare bands' conductivity masses, averaged over each edge's carriers at 300 K", "program": "The DFT code and BoltzTraP2 26.3.1"}, "notes": ["A carrier's mass is the harmonic mean over directions.", "The distance to the next band is the least at one k-point, among the states within 0.1 eV of the edge.", "A density-of-states mass is that of one band with both spins which would hold as many carriers.", "Spin–orbit coupling on its heavy atoms can change the masses markedly.", "The moments are held in their order, which a real crystal may have lost at 300 K. Another order, even of nearly the same energy, can halve or double a heavy mass.", "Values are capped at 50 mₑ. A heavier mass is only rough, and the interpolation's noise can make it far too light.", "The remaining notes are on the crystal's structure and ground state.", "r²SCAN puts Eu's filled 4f levels too high, which narrows the gap of a compound of divalent Eu or closes it, and its volume can be 5% too small. It also binds trivalent Eu too weakly, by about 0.6 eV for each Eu atom beyond its usual error, in our test against measurement.", "Beside the open 4f shell of trivalent Ce, Eu or Yb, the gap in r²SCAN usually opens at the 4f levels, and was 4 to 8 times too narrow in our tests on five oxides.", "r²SCAN can choose the wrong magnetic order, or give one to a crystal that really has none."], "caution": "Some of these results are doubtful; see the notes after them.", "structure": {"cell": {"a": 6.066, "c": 7.85}, "sites": [["Rb", "1a", 0, 0, 0], ["Rb", "2d", "1/3", "2/3", 0.3043], ["Eu", "1b", 0, 0, 0.5], ["V", "2d", "1/3", "2/3", 0.7479], ["O", "2d", "1/3", "2/3", 0.9579], ["O", "6i", 0.1779, 0.8221, 0.6726]], "relaxed_in": "r²SCAN", "starting_structure": "a calculated one, made by putting other elements into a structure from the Materials Project or the Crystallography Open Database and relaxing it with the learned potential PET-OMat"}, "values": {"electron_mass_mₑ": 19, "electron_masses_by_direction_mₑ": {"in the ab plane": 13, "along c": "over 50"}, "electron_density_of_states_mass_mₑ": 6.8, "effective_density_of_conduction_states_at_300_K_per_cm3": 4.4e+20, "conduction_bottom_at": "Γ", "distance_to_the_next_conduction_band_of_its_spin_eV": 2.79, "distance_to_the_conduction_bottom_of_the_other_spin_eV": 2.9, "hole_mass_mₑ": 11, "hole_masses_by_direction_mₑ": {"in the ab plane": 7.3, "along c": "over 50"}, "hole_density_of_states_mass_mₑ": 11, "effective_density_of_valence_states_at_300_K_per_cm3": 8.7e+20, "valence_top_at": "M", "distance_to_the_next_valence_band_of_its_spin_eV": 0.0, "distance_to_the_valence_top_of_the_other_spin_eV": 0.37}, "ground_state": {"method": "r²SCAN", "program": "dft", "energy_above_hull_meV_per_atom": 0, "magnetic_order": "ferromagnetic", "kind_of_order_is_decided_in_this_method": false}, "notes_on_the_results": {"notes": ["Electrons, whose edge lies at Γ: 12.9 mₑ in the ab plane and 160 along c, with a harmonic mean of 18.6. Their density-of-states mass, that of one band with both spins which would hold as many carriers as all their valleys do, is 6.77 mₑ. At the edge's own wavevector, the next band of its spin lies 2.79 eV higher. Among the states within 0.1 eV of the edge, that vertical distance is no smaller. The other spin's edge lies about 2.90 eV higher.", "Holes, whose edge lies at M: 7.31 mₑ in the ab plane and 160 along c, with a harmonic mean of 10.7. Their density-of-states mass, that of one band with both spins which would hold as many carriers as all their valleys do, is 10.6 mₑ. At the edge's own wavevector, the next band of its spin lies 0.18 eV lower. Among the states within 0.1 eV of the edge, that vertical distance falls to zero. The other spin's edge lies about 0.37 eV lower.", "The gap of these bands, 0.69 eV, is well under HSE06's, 3.45, so their edges may be other states than the real ones, or have other shapes.", "The remaining notes are on the crystal's structure and ground state.", "Its Eu has a moment of about 6 μB, which marks it as trivalent, or nearly so. The real trivalent ion has no moment in its ground state, since its orbital moment, which is left out here, cancels its spin. r²SCAN also puts its one empty majority-spin 4f level at or just above the Fermi level, which closes any real gap or makes it far too narrow.", "The magnetic order is undecided, since the lowest states are too close to rank with confidence."], "on_the_method": {"known_error": "We have no test on magnets or on bands as narrow as its electrons' and holes', whose masses depend strongly on the functional, and whose real carriers often hop as small polarons."}}, "run_times": {"this_property": ["r²SCAN single point with band energies, 5 runs (14 atoms, 144 k-points, spin-polarised): from 9 s (bands at 14 k-points) to 29 s (bands at 320 k-points) on 16 vCPUs (Intel Xeon), summing to 99 s.", "BoltzTraP2, band interpolation and Boltzmann transport (14 atoms, 9 bands, 227 irreducible k-points): 5 s on 4 vCPUs (AMD EPYC).", "Together these used 27 vCPU-minutes."]}}